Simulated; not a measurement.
{"formula": "EuBiW2O9", "space_group": "Pnma", "property": "the gap in a hybrid made for molecules, with unscreened exchange at long range", "method": {"name": "a long-range corrected hybrid, starting from the crystal as relaxed in r²SCAN", "program": "dft", "settings": {"hybrid": "CAM-B3LYP"}, "run_in": "CAM-B3LYP", "as_run": ["The DFT code calculated the crystal as relaxed in r²SCAN, with no atom moved and in its magnetic order, in CAM-B3LYP, which has 19% exact exchange at short range and 65% at long range, with parameters fitted to molecules."], "in_general": "CAM-B3LYP (Yanai et al., 2004) and LC-ωPBE (Vydrov and Scuseria, 2006) lack a crystal's screening. Spin–orbit coupling and zero-point motion are left out. Allowing for those, in our tests CAM-B3LYP's gaps were 1 to 3 eV too wide in semiconductors and main-group oxides, and LC-ωPBE's 4 to 5, reaching 5 and 7 with partly filled d shells. CAM-B3LYP was within about 1 eV in alkali halides and alkaline-earth fluorides. The DFT code gives the levels and the moments. Our own scripts find the band edges, taking levels between the k-mesh's points from a like hybrid of shorter range.", "caveats": ["Spin–orbit coupling, which is left out, may narrow this gap. In our tests on 266 insulators with bismuth, pooled over methods from PBE and r²SCAN to hybrids and G₀W₀, it took 0.45 eV off the gap in the median, and up to 1.7."]}, "notes": ["The DFT code calculated the crystal as relaxed in r²SCAN, with no atom moved and in its magnetic order, in CAM-B3LYP, which has 19% exact exchange at short range and 65% at long range, with parameters fitted to molecules."], "structure": {"cell": {"a": 32.385, "b": 5.664, "c": 3.994}, "sites": [["Eu", "4c", 0.1671, 0.25, 0.2326], ["Bi", "4c", 0.0274, 0.25, 0.8008], ["W", "4c", 0.2942, 0.25, 0.2965], ["W", "4c", 0.4217, 0.25, 0.7946], ["O", "4c", 0.2404, 0.25, 0.2243], ["O", "4c", 0.298, 0.25, 0.7424], ["O", "4c", 0.4275, 0.25, 0.2406], ["O", "8d", 0.0284, 0.5225, 0.234], ["O", "8d", 0.1117, 0.5036, 0.2334], ["O", "8d", 0.1784, 0.0243, 0.729]], "relaxed_in": "r²SCAN", "starting_structure": "a measured one from the Crystallography Open Database"}, "values": {"band_gap_by_CAM-B3LYP_in_eV": 6.17}, "notes_on_the_results": {"notes": ["Band gap (CAM-B3LYP): 6.17 eV, indirect, from a point near k = (0.17, 0.3, 0) to a point near k = (0, 0, 0.2). Both edges belong to the majority spin. The least direct gap within one spin is 6.19 eV, at a point near k = (0.17, 0.3, 0). Spin–orbit coupling, which is left out, may narrow this gap. In our tests on 266 insulators with bismuth, pooled over methods from PBE and r²SCAN to hybrids and G₀W₀, it took 0.45 eV off the gap in the median, and up to 1.7. r²SCAN's own gap is 0.35 eV, from a point near k = (0.17, 0.37, 0.5) to a point near k = (0, 0.28, 0.06), and its least direct gap within one spin is 0.41 eV. Here k is in the reciprocal axes of the conventional cell.", "Moments in CAM-B3LYP: Eu 5.87 (5.93 before) μB, with a net moment of 6.00 μB per formula unit."]}, "run_times": {"this_calculation": ["CAM-B3LYP single point (52 atoms, 15 k-points, spin-polarised): 15 min on 32 vCPUs (AMD EPYC).", "The DFT code, double-range-separated hybrid single point with band energies (52 atoms, 15 k-points, bands at 3 k-points, spin-polarised): 19 min on 32 vCPUs (Intel Xeon).", "Together these used 18 vCPU-hours."]}}